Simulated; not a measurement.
{"formula": "YRhIn4Ga", "space_group": "P4/mmm", "property": "plasma frequency and Fermi velocity", "method": {"name": "r²SCAN", "program": "The DFT code and BoltzTraP2 26.3.1", "known_error": "In our tests on 28 metals, its plasma frequencies missed the measured ones by 13% in the median and were mostly too high, most of all in the magnets Fe and FeSn, at 1.7 and 2.6 times the measured."}, "notes": ["BoltzTraP2 interpolated the bands from 144 irreducible k-points. The sums over the Fermi surface are at 300 K, without spin–orbit coupling. The plasma frequency is Drude's, unscreened. All electrons are taken to have one mean free path λ, which isn't calculated. Correlations that make electrons heavier are left out."], "structure": {"cell": {"a": 4.554, "c": 7.4}, "sites": [["Y", "1a", 0, 0, 0], ["Rh", "1b", 0, 0, 0.5], ["In", "4i", 0, 0.5, 0.2975], ["Ga", "1c", 0.5, 0.5, 0]], "relaxed_in": "r²SCAN", "starting_structure": "a calculated one from the Open Quantum Materials Database"}, "values": {"plasma_frequency_eV": 5.04, "rms_fermi_velocity_1e5_m_per_s": 8.0, "resistivity_times_mean_free_path_1e-16_ohm_m2": 16.8, "lowest_plasma_frequency_eV": 4.15, "highest_plasma_frequency_eV": 5.44, "resistivity_times_mean_free_path_along_best_axis_1e-16_ohm_m2": 14.7, "resistivity_times_mean_free_path_along_worst_axis_1e-16_ohm_m2": 23.4}, "ground_state": {"method": "r²SCAN", "program": "dft", "energy_above_hull_meV_per_atom": 45, "magnetic_order": "none"}, "notes_on_the_results": {"notes": ["The plasma frequency is 5.44 eV in the ab plane and 4.15 along c, with a root mean square of 5.04. On their own k-mesh, these sums have 0.33 states per eV and atom at the Fermi level.", "The resistivity times λ is 14.7 × 10⁻¹⁶ Ω m² in the ab plane and 23.4 along c, with a harmonic mean of 16.8."]}, "run_times": {"this_property": ["r²SCAN single point with band energies, 2 runs (7 atoms, 294 k-points): 12 s (bands at 60 k-points) and 16 s (bands at 144 k-points) on 4 vCPUs (AMD EPYC).", "r²SCAN single point with band energies (7 atoms, 294 k-points, bands at 320 k-points): 10 s on 16 vCPUs (AMD EPYC).", "BoltzTraP2, band interpolation and Boltzmann transport, 2 runs (7 atoms, 5 bands): 8 s (144 irreducible k-points) and 10 s (60 irreducible k-points) on 4 vCPUs (AMD EPYC).", "Together these used 5.7 vCPU-minutes."]}}